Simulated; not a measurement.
{"formula": "TiIrZnAl", "space_group": "F-43m", "property": "refractive index and optical absorption", "method": {"name": "r²SCAN by independent particles, moved to HSE06's gap, without excitons, local fields, phonons or spin–orbit coupling", "program": "dft", "known_error": "In our tests on 54 crystals with direct gaps over 1.2 eV, it missed the refractive index measured below the gap by 3% on average, while Abbe numbers were about a quarter too high, and absorption near the edge was often only half the measured."}, "notes": ["If p, d or f levels of Ir form a band edge, spin–orbit coupling mixes them, which can brighten a weak or forbidden transition, though not one that parity forbids.", "The onsets share the error of HSE06's gap. In our tests on nine compounds of Pd, Pt or Ir without moments, none an oxide, fluoride or chloride, HSE06 missed the measured gap by 0.3 eV on average, either way.", "The remaining notes are on the crystal's structure and ground state.", "In an intermetallic compound, boride, carbide or silicide of a transition metal, the gap in r²SCAN can be too wide as well as too narrow."], "caution": "Some of these results are doubtful; see the notes after them.", "structure": {"cell": {"a": 6.117}, "sites": [["Ti", "4a", 0, 0, 0], ["Ir", "4c", 0.25, 0.25, 0.25], ["Zn", "4d", 0.75, 0.75, 0.75], ["Al", "4b", 0.5, 0.5, 0.5]], "relaxed_in": "r²SCAN", "starting_structure": "a calculated one from the Alexandria database"}, "values": {"refractive_index_at_long_wavelengths": 4.71, "electronic_permittivity": 22.2, "refractive_index_at_589_nm": 6.27, "abbe_number": null, "onset_of_direct_absorption_at_1_per_μm_eV": 1.44, "onset_above_band_gap_eV": 0.72, "onset_of_direct_absorption_at_10_per_μm_eV": 1.56, "direct_absorption_at_589_nm_per_μm": 61, "efficiency_of_an_ideal_solar_cell_0.5_μm_thick_by_direct_absorption_percent": 12.1}, "ground_state": {"method": "r²SCAN", "program": "dft", "energy_above_hull_meV_per_atom": 0, "magnetic_order": "none"}, "notes_on_the_results": {"notes": ["Every transition is moved up by 0.33 eV, which makes the least direct gap 1.40 eV, as in HSE06. The band gap in HSE06 is 0.71 eV, and without phonons nothing is absorbed between the two.", "The transition across r²SCAN's least direct gap, at L, is weak: its Kane energy 2|p|²/m is 0.37 eV, as a mean over polarisations. That is summed over the 2 transitions within about 0.03 eV of the lowest. The first transition at that point whose mean Kane energy is 1 eV or more lies 0.58 eV higher.", "Up to 8 eV, the mean ε₂, smoothed, has peaks of 44 at 2.3 eV and 19 at 4.6 eV.", "Light of 589 nm lies above the direct gap, so the index there is the real part of a complex one, which we haven't tested and which can change fast with the wavelength. The index doesn't rise from 656 nm to 486, where it is 6.47 and 3.22, so it has no Abbe number.", "Sunlight (AM1.5G) offers 60.0 mA/cm² above the band gap of 0.71 eV, of which a film 500 nm thick on a mirror, with no reflection at its front, absorbs 31.4 by direct transitions. With only the radiative loss of a perfect absorber with that gap, a film's efficiency would be 12.1%. With so indirect a gap a real film also absorbs with a phonon's help, as silicon does, and could be far more efficient.", "Spin–orbit coupling, which is left out, narrows the least direct gap by 0.07 eV, and may move the onsets by as much."]}, "run_times": {"this_property": ["HSE06 single point with band energies (4 atoms, 7×7×7 k-mesh, bands at 3 k-points): 13 s on 16 vCPUs (AMD EPYC).", "r²SCAN single point with independent-particle optics, 2 runs (4 atoms, 8×8×8 k-mesh): 6 s (1 k-point for the optics, 17 empty bands) and 16 s (23 empty bands) on 4 vCPUs (AMD EPYC).", "Together these used 4.9 vCPU-minutes."]}}